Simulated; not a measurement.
{"formula": "Ag4Zn5Ga2", "space_group": "P2/m", "property": "plasma frequency and Fermi velocity", "method": {"name": "r²SCAN", "program": "The DFT code and BoltzTraP2 26.3.1", "known_error": "In our tests on 28 metals, its plasma frequencies missed the measured ones by 13% in the median and were mostly too high, most of all in the magnets Fe and FeSn, at 1.7 and 2.6 times the measured."}, "notes": ["BoltzTraP2 interpolated the bands from 6502 irreducible k-points. The sums over the Fermi surface are at 300 K, without spin–orbit coupling. The plasma frequency is Drude's, unscreened. All electrons are taken to have one mean free path λ, which isn't calculated. Correlations that make electrons heavier are left out."], "values": {"plasma_frequency_eV": 6.08, "rms_fermi_velocity_1e5_m_per_s": 9.93, "resistivity_times_mean_free_path_1e-16_ohm_m2": 14.3, "lowest_plasma_frequency_eV": 5.96, "highest_plasma_frequency_eV": 6.27, "resistivity_times_mean_free_path_along_best_axis_1e-16_ohm_m2": 13.7, "resistivity_times_mean_free_path_along_worst_axis_1e-16_ohm_m2": 14.8}, "structure": {"cell": {"a": 6.82, "b": 2.855, "c": 8.943, "beta": 90.06}, "sites": [["Ag", "2m", 0.1119, 0, 0.7181], ["Ag", "2m", 0.2921, 0, 0.1737], ["Zn", "1b", 0, 0.5, 0], ["Zn", "2n", 0.171, 0.5, 0.4323], ["Zn", "2n", 0.3543, 0.5, 0.9149], ["Ga", "2n", 0.4505, 0.5, 0.6381]], "relaxed_in": "r²SCAN", "starting_structure": "a calculated one from the Alexandria database"}, "ground_state": {"method": "r²SCAN", "program": "dft", "energy_above_hull_meV_per_atom": 63, "magnetic_order": "none"}, "notes_on_the_results": {"notes": ["The plasma frequency is 6.27 eV at 5° from [101], 6.00 along b and 5.96 at 10° from [10−1], with a root mean square of 6.08. On their own k-mesh, these sums have 0.23 states per eV and atom at the Fermi level.", "The resistivity times λ is 13.7 × 10⁻¹⁶ Ω m² along b, 14.3 at 4° from c and 14.8 at 4° from the normal to the bc plane, with a harmonic mean of 14.3."]}, "run_times": {"this_property": ["r²SCAN single point with band energies, 17 runs (11 atoms, 240 k-points): from 13 s (bands at 126 k-points) to 32 s (bands at 800 k-points) on 16 vCPUs, summing to 6.3 min.", "BoltzTraP2, band interpolation and Boltzmann transport, 4 runs (11 atoms, 5 bands): from 12 s (850 irreducible k-points) to 35 s (2,400 irreducible k-points) on 4 vCPUs (Intel Xeon), summing to 73 s.", "BoltzTraP2, band interpolation and Boltzmann transport (11 atoms, 5 bands, 6,502 irreducible k-points): 2.7 min on 32 vCPUs (AMD EPYC).", "Together these used 3.2 vCPU-hours."]}}